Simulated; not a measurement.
{"formula": "V2MoPt8", "space_group": "C2/m", "property": "Bader charges", "method": {"name": "r²SCAN, with Bader's analysis of the density", "program": "our DFT code", "known_error": "In our tests on over 100 crystals, our DFT code's and VASP's mean charges of an element differed by 0.01 e in the median, and by about 0.3 e at most, in perchlorates, where our DFT code's match a calculation with all the electrons."}, "notes": ["Sites are numbered by element in the order of the structure's list, and are given only where an element's atoms differ by 0.05 e or more.", "A Bader charge is not an oxidation state: in a salt it's usually smaller, and in an alloy it also counts how the atoms share the space.", "Our own script averages the atoms' charges, and gives any maximum of the density on a bond between two like atoms of a non-metal or metalloid to those atoms.", "Electrons between the atoms, as in an electride, count as an atom's unless the density has a maximum there.", "The values leave out spin–orbit coupling.", "The remaining notes are on the crystal's structure and ground state.", "r²SCAN can give a metal moments that are too large, or that the real one lacks, and can choose the wrong order."], "structure": {"cell": {"a": 14.083, "b": 3.9, "c": 6.23, "beta": 106.55}, "sites": [["V", "4i", 0.2792, 0, 0.3597], ["Mo", "2a", 0, 0, 0], ["Pt", "4i", 0.1008, 0, 0.4494], ["Pt", "4i", 0.1816, 0, 0.914], ["Pt", "4i", 0.3611, 0, 0.8099], ["Pt", "4i", 0.4544, 0, 0.2687]], "relaxed_in": "r²SCAN", "starting_structure": "a calculated one from the Alexandria database"}, "values": {"mean_charges_e": {"V": 1.35, "Mo": 1.28, "Pt": -0.5}, "charges_of_unlike_sites_e": {"Pt1": -0.58, "Pt2": -0.46, "Pt3": -0.56, "Pt4": -0.39}, "mean_basin_volumes_Å3": {"V": 9.2, "Mo": 12.1, "Pt": 16.7}}, "ground_state": {"method": "r²SCAN", "program": "our DFT code", "energy_above_hull_meV_per_atom": 50, "magnetic_order": "antiferromagnetic"}, "run_times": {"this_property": ["Our DFT code, r²SCAN single point with Bader charges, 2 runs (22 atoms, 294 k-points, spin-polarised): 2.5 to 3.1 min each on 16 vCPUs (AMD EPYC)."]}}